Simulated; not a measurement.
{"property": "binding energies and charge levels of a defect pair", "host": "In₀.₅Ga₀.₅As, with In and Ga in alternate (001) planes (the real alloy is mostly random)", "formula": "InGaAs2", "space_group": "P-4m2", "defect": "S on a site of As next to Si on a site of In", "symbol": "S_As–Si_In", "method": "The defects' values and the gaps are calculated by DFT, and not measured. The main ones are the hybrid HSE06's, with r²SCAN's beside them where those were obtained. The program is the DFT code, a plane-wave PAW code, at 420 eV, with one mean-value k-point in each supercell. In every functional the cell is held at r²SCAN's lattice, and the host's sites and the distances between them are r²SCAN's. At each charge r²SCAN relaxed many starts in the small cell (sites, bonds made or broken, spins and random moves), and the best of those in the main cell. HSE06 then relaxed the best few at the charges that might be stable, with further starts where a carrier might settle on one atom. In the main cell the lowest states' energies add r²SCAN's change from that k-point to a 2×2×2 mesh. Charged cells have Kumagai and Oba's correction (Phys. Rev. B 89, 195205), by our own code, with the static permittivity. Band edges are the perfect crystal's in the same functional, a hybrid's from a coarse mesh plus r²SCAN's change to a fine one, and they aren't shifted to the measured gap. As a check of the size, r²SCAN's lowest structures were relaxed again in the large cell. There is no spin–orbit coupling, dispersion term or vibrational energy. Each run's spin is collinear and fixed. Open shells with no net spin were tried only on dangling bonds in a covalent crystal, or where some moments had turned over by themselves. Holes on separate anions were mostly tried only with parallel spins, so their net spin is undecided.", "known_error": "Against 60 measured levels of pairs, most of them in Si and none a deep one in an oxide, this method's HSE06 missed by 0.09 eV on average and by at most 0.42, so close levels or spins may be in the wrong order, and 14 of the 60 came out metastable or at or beyond a band's edge. Against 18 measured binding energies HSE06 missed by 0.21 eV on average and by at most 0.74, nearly always binding too strongly. Other functionals' values weren't checked against measurements. Levels in wide-gap oxides and nitrides are probably less sure, since they move with the share of exact exchange. The large cell moved about 95% of r²SCAN's levels and bindings by 0.09 eV or less, though it tends to move a layered host's further. Searching 61 defects again, with three times the random moves, found a lower state in HSE06 for 5 of them, by 0.2 to 0.5 eV, and at 7 of 183 stable charges.", "definitions": "The two parts are nearest neighbours of their kinds of site, and an interstitial lies beside its partner or on an atom beside it. A binding energy is the separate parts' energy less the pair's, so it's positive where they attract. At a fixed charge the parts share it in the cheapest way that their counted states allow, which may leave a hole (h⁺) or an electron (e⁻) to the crystal. At a given Fermi level each has its own stable charge, and electrons come and go at that level. A neutral defect is the lowest of its neutral state and its charged ones with their carriers given to the crystal, at the band's edge or self-trapped. Each charge has the lowest sites, shape and spin that were found for it, so a level may join states on unlike sites. Levels are thermodynamic. Stable charges, structures and unlabelled values are HSE06's. A level at or just beyond an edge is of a localised state, and may lie inside the real gap, above all where HSE06's is too narrow. Another functional's values are for the same charges, from its own valence band, and may lie outside its own gap. They're left out where no such state was obtained in it, or its lowest isn't counted. A state isn't counted if a carrier has over 30% of its weight spread on the far half of the atoms, so shallow, hydrogen-like levels are missing, and such a donor or acceptor shows as charged across the gap. Nor is one in which the host breaks down at an extreme charge, by joining its anions with more holes than the parts bring or by further atoms leaving their sites, though most that have a milder charge's shape do count, as do most pairs with v_O at +2. Such states weren't searched in full. A state's energy is its cell's less the perfect cell's, with its electrons exchanged at the valence band's top and no reservoir for its atoms. Its nearest atoms are in Å from its middle. An atom's moment is the spin in its share of the cell, which can be a neighbour's dangling bond's. A small v is a vacancy.", "notes_with_values_in_HSE06_unless_they_name_another_method": [], "band_gap_eV": {"HSE06": 0.63, "r2SCAN": 0.29}, "binding_energies": {"at_fixed_charge": [{"reaction": "S_As(+1) + Si_In(+1) → S_As–Si_In(+2)", "binding_eV": {"HSE06": -0.65, "r2SCAN": -0.64, "r2SCAN_in_the_large_cell": -0.64}}], "by_fermi_level_in_HSE06": [{"fermi_level": "the valence band's top", "reaction": "S_As(+1) + Si_In(+1) → S_As–Si_In(+2)", "binding_eV": {"HSE06": -0.65}}, {"fermi_level": "mid-gap", "reaction": "S_As(+1) + Si_In(+1) → S_As–Si_In(+2)", "binding_eV": {"HSE06": -0.65}}, {"fermi_level": "the conduction band's bottom", "reaction": "S_As(+1) + Si_In(+1) → S_As–Si_In(+2)", "binding_eV": {"HSE06": -0.65}}], "between_neutral_defects_in_HSE06": {"binding_eV": {"HSE06": -0.65}, "with_their_carriers_in_the_crystal": ["S_As–Si_In(+2)", "S_As(+1)", "Si_In(+1)"]}, "further_apart_in_r2SCAN": {"charge": 2, "about": "Some pairings beyond nearest neighbours, on the nearest pair's kinds of site, each relaxed once at its spin, with no search. A negative energy means that it's bound more strongly.", "pairings": [{"sites_apart_Å": 4.8, "energy_above_the_nearest_pair_eV": {"r2SCAN": -0.44}}, {"sites_apart_Å": 4.91, "energy_above_the_nearest_pair_eV": {"r2SCAN": -0.47}}]}}, "stable_charges_in_HSE06": [2], "charge_transition_levels": [], "parts_alone": {"S_As": {"stable_charges_in_HSE06": [1], "charge_transition_levels": []}, "Si_In": {"stable_charges_in_HSE06": [1], "charge_transition_levels": []}}, "states": [{"method": "HSE06, with r²SCAN's change to the finer mesh in its energy", "charge": 2, "stable_for_fermi_levels_eV": [0.0, 0.63], "net_spin_μB": 0, "structure": "One S lies 0.35 Å from a 4-fold site of As, with 1 Si at 2.25 Å, 1 In at 2.70 Å and 2 Ga at 2.79 to 2.82 Å. One Si lies on a 4-fold site of In, with 1 S at 2.25 Å and 3 As at 2.40 to 2.41 Å. Those two atoms are 2.25 Å apart.", "energy_eV": {"HSE06": 8920.004}, "of_which_Kumagai_Oba_correction_eV": 0.233, "nearest_atoms": ["S 0.00 0.90 0.68", "Si 0.00 -0.90 -0.68", "As -1.91 -0.92 -2.13", "As 1.92 -0.92 -2.12", "As 0.00 -2.81 0.78", "In 0.00 3.20 -0.73", "Ga -2.23 1.11 2.33", "Ga 2.26 1.11 2.35"]}, {"method": "HSE06, with r²SCAN's change to the finer mesh in its energy", "charge": 1, "stable_for_fermi_levels_eV": null, "net_spin_μB": 1, "structure": "One Si lies on a 4-fold site of In, with 3 As at 2.39 to 2.42 Å and 1 S at 2.87 Å. One S lies on a 4-fold site of As, with 2 Ga at 2.43 Å, 1 In at 2.60 Å and 1 Si at 2.87 Å. Those two atoms are 2.87 Å apart. Its largest moments, in μB, are 0.43 on Si and 0.13 on S.", "energy_eV": {"HSE06": 8920.947}, "of_which_Kumagai_Oba_correction_eV": 0.037}, {"method": "HSE06, with r²SCAN's change to the finer mesh in its energy", "charge": 0, "stable_for_fermi_levels_eV": null, "net_spin_μB": 0, "structure": "One Si lies on a 4-fold site of In, with 3 As at 2.42 to 2.53 Å and 1 S at 3.01 Å. One S lies 0.46 Å from a 4-fold site of As, with 2 Ga at 2.36 Å, 1 In at 2.56 Å and 1 Si at 3.01 Å. Those two atoms are 3.01 Å apart.", "energy_eV": {"HSE06": 8921.848}, "of_which_Kumagai_Oba_correction_eV": 0}], "search": {"charges_tried": [0, 1, 2, 3, 4], "r2SCAN_relaxations_in_the_small_cell": 226, "r2SCAN_relaxations_in_the_main_cell": 21, "HSE06_relaxations": 7}, "host_crystal": {"lattice": "relaxed in r²SCAN", "primitive_cell_Å": ["4.1527 0.0000 0.0000", "0.0000 4.1527 0.0000", "0.0000 0.0000 5.9236"], "atoms_Å": ["In 0.0000 0.0000 0.0000", "Ga 2.0764 2.0764 2.9618", "As 0.0000 2.0764 1.5987", "As 2.0764 0.0000 4.3249"], "static_permittivity_in_r2SCAN_xx_yy_zz": [13.7, 13.7, 13.3], "supercells": {"small": {"atoms": 64, "nearest_image_Å": 11.7}, "main": {"atoms": 216, "nearest_image_Å": 17.6, "matrix": [[3, -3, 0], [3, 3, 0], [0, 0, 3]], "k_point": [0.23, -0.23, -0.25]}, "large": {"atoms": 408, "nearest_image_Å": 24.2}}}, "run_times": ["search of many r²SCAN relaxations, four at a time, in the small cell, 9 runs (64 atoms): 888 to 2,970 s each on 16 vCPUs (AMD EPYC).", "r²SCAN relaxation, in the main cell, 24 runs: 7 to 18 s each on one H100.", "HSE06 band edges, in the primitive cell (4 atoms): 13 s on 32 vCPUs (AMD EPYC).", "r²SCAN band edges, in the primitive cell, 2 runs (4 atoms): 5 to 14 s each on 32 vCPUs (AMD EPYC).", "HSE06 relaxation, in the main cell, 8 runs: 20 to 86 s each on one H100.", "r²SCAN single point, in the main cell on 2×2×2 k-points, 13 runs: 12 to 23 s each on one H100.", "r²SCAN single point, in the main cell, 4 runs: 6 to 9 s each on one H100.", "r²SCAN relaxation, in the large cell, 2 runs: 15 to 21 s each on one H100."]}